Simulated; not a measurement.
{"formula": "Ba2Au3AlGe4", "space_group": "P-4m2", "property": "optical response and colour of a metal", "method": {"name": "r²SCAN", "program": "dft", "known_error": "In our tests on 21 metals, its reflectance near 633 nm missed the measured one by 4 percentage points in the median, but by 19 to 28 in copper, TiN and AuAl₂, and in an earlier test by 38 in VN."}, "notes": ["The spectrum is that of independent particles, without local fields or spin–orbit coupling. The free electrons' damping isn't calculated, but taken as 0.1 eV. The transitions between bands are smeared by 0.1 eV, and their lifetimes, which would smooth peaks and dips, are left out.", "A reflectance is a flat surface's at normal incidence, and the colour is that of its mirror reflection in daylight. They and ε are means over polarisations. The film is free-standing and has that mean ε, and the sunlight is AM1.5G. The sphere is far smaller than the wavelength, and a value for a range is a mean over photon energy.", "r²SCAN puts the filled d bands of Au too high, so any transitions from them begin too low, in a true metal by some tenths of an eV.", "The lowest plasmon is taken as the first energy at which ε₁ rises through zero with an ε₂ under 2, or under 5 if that zero is sharp. The strongest peak of energy loss can lie far higher. Over 8 eV ε₁ often grazes zero, so the plasmon can be many eV wide, and another zero could have counted. Its energy hasn't been tested against measurement."], "values": {"unscreened_plasma_energy_of_free_electrons_eV": 4.14, "least_unscreened_plasma_energy_over_polarisations_eV": 2.3, "polarisation_of_plasmon_and_onset": "across c", "lowest_plasmon_eV": 12.17, "interband_onset_eV": null, "reflectance_percent": {"450 nm": 49, "550 nm": 49, "633 nm": 50, "650 nm": 50}, "permittivity_at_633_nm": {"ε1": 2.4, "ε2": 16}, "interband_ε2": {"0.5 eV": 67, "0.75 eV": 34, "1 eV": 23, "1.25 eV": 15, "1.5 eV": 13, "2 eV": 16, "3 eV": 14, "5 eV": 6.4}, "colour_CIELAB": {"L*": 76, "a*": -1, "b*": 0, "C*": 1}, "sunlight_absorbed_by_an_opaque_piece_percent": 43, "daylight_through_a_10_nm_film_percent": 27, "width_of_hyperbolic_range_eV": 0.0, "absorption_of_a_small_sphere_in_water_um2_per_um3": {"400 to 700 nm": 16, "700 to 1350 nm": 7.5}, "mean_interband_ε2_from_800_to_2500_nm": 26}, "structure": {"cell": {"a": 4.537, "c": 10.96}, "sites": [["Ba", "2g", 0, 0.5, 0.2538], ["Au", "1a", 0, 0, 0], ["Au", "2g", 0, 0.5, 0.625], ["Al", "1b", 0.5, 0.5, 0], ["Ge", "1c", 0.5, 0.5, 0.5], ["Ge", "1d", 0, 0, 0.5], ["Ge", "2g", 0, 0.5, 0.8671]], "relaxed_in": "r²SCAN", "starting_structure": "a calculated one from the Alexandria database"}, "ground_state": {"method": "r²SCAN", "program": "dft", "energy_above_hull_meV_per_atom": 56, "magnetic_order": "none"}, "notes_on_the_results": {"notes": ["The free electrons' plasma energy is 4.14 eV (4.8 across c and 2.3 along c). The plasmon is given for light polarised across c, where the crystal conducts best. That polarisation's ε₁ first rises through zero at 2.04 eV, but with an ε₂ of 15 that is too damped to count as a plasmon. The lowest zero that is sharp, or has little loss, is the plasmon at 12.17 eV.", "Up to 8 eV, the mean ε₂ of the transitions between bands has a local peak of 17 at 2.3 eV. For light polarised across c, the ε₂ of the transitions between bands is already over 1 at 0.3 eV, the lowest energy that is looked at, so no onset is given. A clear window, in which it stays under 1 just above the plasmon, is looked for only where the plasmon lies under 5 eV.", "At 633 nm, by axis, ε is −0.79 + 15i across c and 8.6 + 19i along c.", "The absorption of a small sphere of it in water has no strong, clear peak between 0.5 and 5 eV, but rises to 77 μm² per μm³ by 5 eV. The sphere's plasmon needs ε₁ near −3.5 and a small ε₂.", "From 2.42 eV to 3.96 eV, ε₁ is negative for one polarisation and positive for another, and that is the widest of several such stretches. But to count as hyperbolic it has to be larger in size than ε₂ in both, and no such range is 0.05 eV wide. Within that stretch it comes nearest at 3.84 eV, where ε is −3.1 + 8.4i across c and 1.9 + 12i along c."]}, "run_times": {"this_property": ["r²SCAN single point with independent-particle optics (10 atoms, 256 k-points, 128-point k-mesh for the optics, 143 bands, k·p interpolation between the k-points): 99 s on 4 vCPUs (AMD EPYC)."]}}